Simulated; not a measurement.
{"formula": "MgWO4", "space_group": "P2/c", "property": "point defect", "of": {"defect": "Al on Mg's site"}, "method": {"name": "HSE06 supercell at one k-point, with the atoms held where r²SCAN left them after a search in PBEsol, and corrected for its size", "program": "VASP 6.6.1, with our DFT code for the band gap and the permittivities, and pydefect 0.10.1 for the correction", "known_error": "Twenty donors' levels were 0.13 eV from measured ones on average, but the eight deeper than 0.1 eV were 0.3 off and the worst 1.2."}, "notes": ["Charges from +1 to −1 were calculated, in a supercell of 96 atoms whose images lie 11.0 Å apart. There, at one mean-value k-point, away from Γ, VASP relaxed eight defect structures with PBEsol, and then, with r²SCAN, the best at each charge that the defect held. A relaxation stops, often at its first step in the second functional, once it is predicted to gain under 4 meV more in the first or 8 meV in the second, and that gain is counted. One that runs out of steps may have up to 50 meV left. The size correction (after Kumagai and Oba) uses a static permittivity of 10.9 to 18.2 by axis.", "Only the nearest neighbours are listed, so longer bonds may be left out.", "In such a compound of W, HSE06's gap may be too wide as well as too narrow, and the levels' depths err with it.", "The remaining notes are on the crystal's structure and ground state.", "In a wide-gap oxide of Ti, V, Nb, Ta, Mo or W, the gap in r²SCAN is typically 0 to 15% below the measured edge of absorption, by our tests."], "caution": "Some of these results are doubtful; see the notes after them.", "values": {"host_band_gap_eV": 4.85, "stable_charges": [1, 0], "further_charges_may_be_stable": true, "transition_levels": [{"charges": "+1/0", "above_valence_band_eV": 4.17, "below_conduction_band_eV": 0.67}]}, "structure": {"cell": {"a": 4.685, "b": 5.687, "c": 4.923, "beta": 90.5}, "sites": [["Mg", "2e", 0, 0.1713, 0.25], ["W", "2f", 0.5, 0.6827, 0.25], ["O", "4g", 0.243, 0.1229, 0.5995], ["O", "4g", 0.284, 0.3926, 0.0633]], "relaxed_in": "r²SCAN", "starting_structure": "a measured one from the Crystallography Open Database"}, "ground_state": {"method": "r²SCAN", "program": "our DFT code", "energy_above_hull_meV_per_atom": 0, "magnetic_order": "none"}, "notes_on_the_results": {"notes": ["VASP then ran HSE06 on two of the defect's structures and on the perfect cell, with the atoms held. Those are the states that were stable in r²SCAN or might become so, and the hybrid hasn't tested any other charge. The valence-band top is the perfect cell's highest level, moved by r²SCAN's step from its k-point to the true top, and the gap of 4.8 eV is HSE06's by our DFT code. These values leave out spin–orbit coupling, which narrows the ground state's gap by 0.02 eV.", "As the Fermi level rises through the gap, the defect's charge goes from +1 to 0. (+1/0) lies 4.17 eV above the valence-band top and 0.67 eV below the conduction-band bottom. No negative state was found to be stable in the gap (but no starting structure put a second electron into the first one's distortion).", "Counting from the valence-band top, the study from r²SCAN's energies, in the same gap, has (+1/0) at 3.98 eV. That study's energy at a charge of 0 isn't plain r²SCAN's, whose self-interaction tends to spread a carrier. The trapped electron's energy is taken from its orbital, as calculated in the same structure without that carrier.", "At a charge of +1, it has 6 O at 1.92 to 2.03 Å, where Mg had 6 O at 2.05 to 2.16 Å. At a charge of 0, with one unpaired electron and 79% of the atoms' spin on one W, it has 6 O at 1.84 to 2.05 Å, where Mg had 6 O at 2.05 to 2.16 Å.", "With self-interaction taken out, the study in r²SCAN traps an electron 0.87 eV from the conduction-band bottom, at a charge of 0. Methods can differ by half an eV or more on such a carrier, even on one structure.", "At a charge of −1 the extra electrons spread widely from each of the search's usual starting structures that settled in PBEsol, whose conduction band lies too low. A DX centre isn't ruled out.", "The remaining notes are on the crystal's structure and ground state.", "Only estimates put some other structures of this formula higher, so one may still be lower. They rest partly on a stored DFT result in our DFT code's r²SCAN, and partly on a structure that a learned potential relaxed, and DFT didn't."]}, "run_times": {"this_property": ["Our DFT code, r²SCAN single point (12 atoms, 72 k-points): 5 s on 4 vCPUs (AMD EPYC).", "Our DFT code, HSE06 single point with band energies (12 atoms, 48 k-points, bands at 4 k-points): 36 s on 16 vCPUs (AMD EPYC).", "Our DFT code, r²SCAN single point with band energies (12 atoms, 160 k-points, bands at 4 k-points): 8 s on 4 vCPUs (AMD EPYC).", "Our DFT code, r²SCAN DFPT Γ-point phonons, permittivity and Born charges with their ground state (12 atoms, 72 k-points, further k-points of its own for the field's response): 18 s on 16 vCPUs (AMD EPYC).", "pydefect, finite-size charge corrections, 17 runs: 2 to 3 s each on 4 vCPUs (AMD EPYC), summing to 43 s.", "Its runs, timed or not, include those on the perfect crystal, and the semilocal search for the defect's structures."]}}